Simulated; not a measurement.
{"formula": "Pd4Ag4Au", "space_group": "I4/mmm", "property": "orbital make-up of the electronic states", "method": {"name": "r²SCAN, with Löwdin's projections of the states", "program": "our DFT code", "known_error": "In our tests on 61 crystals, our DFT code and VASP agreed within 0.05 eV on a centre and 1 point on a share nine times in ten, but another choice of orbitals often changes a share by 10 to 60% of itself, and typically moves a centre by 0.1 eV, or by 0.3 for an early metal's d and 0.7 for a metal's p."}, "notes": ["Our DFT code projects the states on free atoms' orbitals, made orthogonal by Löwdin's method, and our own script averages over energy, so counts and shares are approximate.", "A shell's centre is the mean energy of the middle 80% of its filled states, over all its element's atoms, and its marks are the means around their 10% and 90% points. Its count includes its share of the bonds, so a formally empty shell has one too.", "Energies are from the Fermi level, and states are counted down to −12 eV. A shell may have gaps between its marks, so its centre is a mean and needn't be a level. Weight in a distant band can pull a mark far out, and the centre too.", "Densities of states are of both spins, and are converged to about 5%, except beside narrow peaks and in dips. Those at the Fermi level are averaged over about 0.1 eV, so beside a steep edge they take in its tail.", "The rest of the states lies in shells that aren't named, such as most elements' outer s, or in no orbital, as between the atoms. Most metals' empty p shells aren't projected on, so their neighbours' counts and shares take in part of that weight.", "These states are calculated without spin–orbit coupling, which would split Au 5d."], "structure": {"cell": {"a": 8.462, "c": 4.063}, "sites": [["Pd", "8i", 0.3375, 0, 0], ["Ag", "8h", 0.3316, 0.3316, 0], ["Au", "2a", 0, 0, 0]], "relaxed_in": "r²SCAN", "starting_structure": "a calculated one from the Alexandria database"}, "values": {"filled_shells": {"Pd 4d": {"electrons_per_atom": 9.5, "centre_eV": -2.0, "lower_mark_eV": -4.3, "upper_mark_eV": -0.6}, "Ag 4d": {"electrons_per_atom": 9.9, "centre_eV": -4.31, "lower_mark_eV": -5.6, "upper_mark_eV": -2.4}, "Au 5d": {"electrons_per_atom": 9.8, "centre_eV": -4.09, "lower_mark_eV": -5.7, "upper_mark_eV": -2.0}}, "states_at_the_fermi_level_per_eV_per_atom": 0.34, "mean_states_per_eV_per_atom_in_ranges_from_the_fermi_level": {"−1.5 to 0 eV": 1.38, "−0.3 to 0 eV": 0.56, "0 to 0.3 eV": 0.29, "0 to 1.5 eV": 0.26}, "shares_at_the_fermi_level_percent": {"Pd 4d": 56, "Ag 4d": 6, "Au 5d": 3, "the rest": 35}, "states_at_the_fermi_level_per_eV_per_atom_of_its_element": {"Pd 4d": 0.43, "Ag 4d": 0.049, "Au 5d": 0.084}}, "ground_state": {"method": "r²SCAN", "program": "our DFT code", "energy_above_hull_meV_per_atom": 9, "magnetic_order": "none"}, "notes_on_the_results": {"notes": ["Within 1.5 eV of the Fermi level the density of states, per eV and atom and averaged over about 0.1 eV, is highest (1.95) at −0.95 eV. It stays above half of that from −2.58 to −0.33 eV, which reaches beyond those 1.5 eV. Within 1.5 eV of the Fermi level it is lowest (0.24) at +1.30 eV."]}, "run_times": {"this_property": ["Our DFT code, r²SCAN single point with density of states (9 atoms, 10×10×10 k-mesh, 18×18×18 k-mesh for the density of states): 29 s on 16 vCPUs (AMD EPYC)."]}}